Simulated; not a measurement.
{"formula": "SnP4O12", "space_group": "Pbcn", "property": "surface energy and band edges", "of": {"face": "(1 1 0)", "termination": "O, with P at 0.59 Å and O at 1.16 Å beneath it as cut"}, "method": {"name": "r²SCAN on a slab", "program": "dft"}, "notes": ["The cut isn't flat, but goes round some atoms.", "The cut breaks 2.8 P–O (1.63 Å) bonds per nm², for the two new faces together.", "The slab is bare and stoichiometric. A learned potential (PET-OMat) chose its cut and starting positions, from which r²SCAN relaxed it.", "The values leave out spin–orbit coupling.", "The remaining notes are on the crystal's structure and ground state.", "The gap in r²SCAN is typically 20 to 30% too narrow, by our tests."], "caution": "Some of these results are doubtful; see the notes after them.", "values": {"surface_energy_J_per_m2": null, "ionisation_energy_eV": null, "electron_affinity_eV": null}, "structure": {"cell": {"a": 13.205, "b": 7.893, "c": 9.172}, "sites": [["Sn", "4c", 0, 0.1621, 0.25], ["P", "8d", 0.1498, 0.3339, 0.0028], ["P", "8d", 0.1475, 0.0422, 0.5178], ["O", "8d", 0.0675, 0.0328, 0.6346], ["O", "8d", 0.0708, 0.3295, 0.1224], ["O", "8d", 0.1201, 0.1521, 0.3895], ["O", "8d", 0.1353, 0.436, 0.8732], ["O", "8d", 0.1749, 0.1391, 0.9602], ["O", "8d", 0.2462, 0.1164, 0.5886]], "relaxed_in": "r²SCAN", "starting_structure": "a calculated one from the Materials Project", "slab": {"atoms": 136, "thickness_A": 13.5, "surface_cell": {"a": 9.17, "b": 15.38, "gamma": 90.0}}}, "ground_state": {"method": "r²SCAN", "program": "dft", "energy_above_hull_meV_per_atom": 19, "magnetic_order": "none"}, "notes_on_the_results": {"notes": ["More than 3.5 Å below the face, neighbouring atoms move 0.6 Å against each other as the slab relaxes, so it may no longer be a piece of this crystal. So its figures are unreliable, and none is given as a value."], "on_the_method": {"known_error": "None applies, since it gives no value."}}, "run_times": {"this_property": ["The learned potential PET-OMat, first guess at the structure, which DFT may not use (68 atoms): 24 s on 4 vCPUs (AMD EPYC).", "The learned potential PET-OMat, screening and relaxations of candidate slabs, 6 runs: from 8 s (at most 128 atoms) to 16 min (at most 200 atoms, 7 faces) on 16 vCPUs, summing to 31 min.", "r²SCAN relaxation in a fixed cell (136 atoms, 6 k-points, cell with vacuum, 9 steps): 10 s on one H100 GPU.", "r²SCAN relaxation in a fixed cell, 5 runs (cell with vacuum): from 1.9 min (136 atoms, 4 k-points, 11 steps) to 11 min (204 atoms, 4 k-points, 29 steps) on 16 vCPUs (Intel Xeon), summing to 24 min.", "r²SCAN single point, 4 runs: from 22 s (68 atoms, 18 k-points) to 1.9 min (136 atoms, 6 k-points, cell with vacuum) on 4 vCPUs, summing to 4.6 min.", "r²SCAN single point, 7 runs (cell with vacuum): from 25 s (136 atoms, 2 k-points) to 2.2 min (204 atoms, 6 k-points) on 16 vCPUs (Intel Xeon), summing to 8.2 min.", "r²SCAN single point with band energies, 3 runs: from 10 s (68 atoms, 8 k-points, bands at 1 k-point) to 5.8 min (204 atoms, 6 k-points, bands at 12 k-points, cell with vacuum) on 16 vCPUs (Intel Xeon), summing to 12 min.", "HSE06 single point (68 atoms, 8 k-points): 42 s on 32 vCPUs (Intel Xeon).", "HSE06 single point, 2 runs (136 atoms, 2 k-points, cell with vacuum): 2.4 to 3.8 min each on 16 vCPUs (Intel Xeon).", "Together these used 22 vCPU-hours and 10 s of an H100.", "These runs were for 4 cuts of its faces together."]}}